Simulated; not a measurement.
{"formula": "TlBiS2", "space_group": "R-3m", "property": "relaxed structure and ground state", "method": {"name": "r²SCAN+rVV10", "program": "dft", "spin_orbit_shift_from": {"band gap": "r²SCAN+rVV10+SOC", "formation energy": "r²SCAN+rVV10+SOC"}, "in_general": "The crystal is relaxed with density functional theory in a plane-wave PAW code, using r²SCAN+rVV10, with spin. That is r²SCAN, a meta-GGA functional, with the nonlocal rVV10 term for dispersion forces. DFT starts from a learned potential's guess (PET-MAD or PET-OMat) where that lies near the starting structure, and from the starting structure too where the guess goes far. A few collinear magnetic orders are tried wherever a moment survives, and the relaxation keeps the starting symmetry unless such an order lowers it. All this is at 0 K, for perfectly ordered crystals, without zero-point energy, spin–orbit coupling or a Hubbard U."}, "structure": {"cell": {"a": 4.095, "c": 22.098}, "sites": [["Tl", "3a", 0, 0, 0], ["Bi", "3b", 0, 0, 0.5], ["S", "6c", 0, 0, 0.2376]], "relaxed_in": "r²SCAN+rVV10", "starting_structure": "a measured one from the Crystallography Open Database", "before_relaxation": {"space_group": "R-3m", "cell": {"a": 4.104, "c": 21.872}, "sites": [["Tl", "3a", 0, 0, 0], ["Bi", "3b", 0, 0, 0.5], ["S", "6c", 0, 0, 0.2376]]}}, "values": {"volume_Å3_per_atom": 26.75, "density_g_per_cm3": 7.41, "formation_energy_eV_per_atom": -0.502, "cohesive_energy_eV_per_atom": 3.26, "band_gap_eV": 0.6, "least_direct_gap_eV": 0.6, "formation_energy_with_spin_orbit_eV_per_atom": -0.383, "band_gap_with_spin_orbit_eV": 0.08, "magnetic_order": "none"}, "measured": ["Measured at 295 K: a = 4.104 Å and c = 21.872 Å (Teske and Bensch, Acta Crystallographica E, 2006; COD 2209681). The relaxed volume is 0.6% larger. In the measured cell, the relaxed fractional coordinates put every atom within 0.01 Å of its measured place."], "notes_on_the_results": {"notes": ["Relaxed TlBiS₂: space group R-3m, 4 atoms in the primitive cell, 26.75 Å³ per atom, 7.41 g/cm³", "Neighbours: Tl has 6 S at 3.17 Å [TlS₆ octahedron, angles 80 to 100°]. Bi has 6 S at 2.84 Å [BiS₆ octahedron]. S has 3 Bi at 2.84 Å and 3 Tl at 3.17 Å.", "Formation energy: −0.502 eV per atom, from hcp Tl (space group P6_3/mmc), rhombohedral Bi (space group R-3m) and orthorhombic S₈ (space group Fddd).", "Magnetism: no moments survive from a start with parallel spins.", "Band gap (r²SCAN+rVV10): 0.60 eV, direct, at Γ.", "Band gap in r²SCAN+rVV10, with spin–orbit coupling: 0.08 eV, against 0.60 eV without it. With it the gap is direct, or nearly so. The gaps alone don't show whether the coupling has inverted the bands.", "In r²SCAN+rVV10 the coupling raises the formation energy by 0.119 eV per atom, to −0.383."]}, "run_times": {"this_calculation": ["r²SCAN+rVV10 single point, 2 runs (4 atoms): 4 s (100 k-points, spin-polarised) and 4 s (108 k-points) on 4 vCPUs (Intel Xeon).", "r²SCAN+rVV10 relaxation, 2 runs (4 atoms): 6 s (196 k-points, 6 steps) and 8 s (392 k-points, 5 steps) on 4 vCPUs (Intel Xeon).", "r²SCAN+rVV10 single point with band energies, 2 runs (4 atoms, 256 k-points): 4 s (bands at 14 k-points) and 7 s (bands at 150 k-points) on 4 vCPUs (Intel Xeon).", "r²SCAN+rVV10+SOC single point with band energies (4 atoms, 108 k-points, bands at 8 k-points): 6 s on 4 vCPUs (Intel Xeon).", "r²SCAN+rVV10+SOC single point with band energies (4 atoms, 108 k-points, with a search for the band edges over many further k-points): 3 s on 16 vCPUs (AMD EPYC).", "Together these used 3.4 vCPU-minutes."]}}